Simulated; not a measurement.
{"formula": "KUBr5", "space_group": "C2/c", "property": "refractive index and optical absorption", "method": {"name": "r²SCAN+U by independent particles, moved to HSE06's gap, without excitons, local fields, phonons or spin–orbit coupling", "program": "dft", "known_error": "We have no test on magnets, and in our tests on 54 other crystals with direct gaps over 1.2 eV, it missed the refractive index measured below the gap by 3% on average."}, "notes": ["In a magnet one shift for all transitions is crude, and those within an ion's own shell, which colour many such crystals, are missing. With uranium, spin–orbit coupling could lower the edge by anything from almost nothing to about 1.2 eV, and no value from this spectrum is corrected for that. If p, d or f levels of uranium form a band edge, spin–orbit coupling mixes them, which can brighten a weak or forbidden transition, though not one that parity forbids, and can shrink the spread between polarisations. r²SCAN+U misplaces the f levels of uranium, so the transitions from or to them are unreliable.", "Spin–orbit coupling, which is left out, splits a partly filled f shell, and may change the gap and this spectrum markedly.", "The onsets share the error of HSE06's gap. We have no test on such magnets, and in our tests on four magnetic dioxides of actinides HSE06 missed the measured gap by 0.3 eV on average.", "Coordinates of k are in the reciprocal axes of the conventional cell.", "The remaining notes are on the crystal's structure and ground state.", "The ground state's moments on uranium are the spins alone, without the orbital moments that spin–orbit coupling brings. The real moments on uranium, and their order, may be quite different, or they may vanish.", "In our tests on UO₂, CeO₂ and CeF₃, the gap in r²SCAN+U was about 1 to 3 eV too narrow (against the measured gaps in Chen and Kaltsoyannis, J. Phys. Chem. C 126, 11426, 2022; Lukens et al., Chemical Science, 2023; and Itoh et al., Journal of Luminescence, 2009).", "With spin–orbit coupling a gap in r²SCAN+U is usually too narrow, so it needn't be nearer the real one than the gap without.", "r²SCAN+U can choose the wrong magnetic order, or give one to a crystal that really has none."], "caution": "The crystal's structure or ground state is in some doubt; see the notes after the results.", "values": {"refractive_index_at_long_wavelengths": 1.75, "electronic_permittivity": 3.05, "refractive_index_at_589_nm": 1.79, "refractive_index_at_589_nm_by_polarisation": {"at 10° from c": 1.74, "along b": 1.8, "at 34° from a": 1.82}, "birefringence_at_long_wavelengths": 0.073, "birefringence_at_589_nm": 0.086, "abbe_number": 23, "onset_of_direct_absorption_at_1_per_μm_eV": 3.76, "onset_above_band_gap_eV": 0.54, "onset_of_direct_absorption_at_10_per_μm_eV": 4.07, "direct_absorption_at_589_nm_per_μm": 0, "efficiency_of_an_ideal_solar_cell_0.5_μm_thick_by_direct_absorption_percent": 0.6}, "structure": {"cell": {"a": 12.604, "b": 8.614, "c": 11.315, "beta": 113.63}, "sites": [["K", "4e", 0, 0.4712, 0.25], ["U", "4a", 0, 0, 0], ["Br", "4e", 0, 0.0782, 0.25], ["Br", "8f", 0.0873, 0.2948, 1.0042], ["Br", "8f", 0.2176, 0.1167, 0.6236]], "relaxed_in": "r²SCAN+U (U = 1 eV on uranium)", "starting_structure": "a calculated one from the Alexandria database"}, "ground_state": {"method": "r²SCAN+U", "program": "dft", "energy_above_hull_meV_per_atom": 39, "magnetic_order": "antiferromagnetic", "kind_of_order_is_decided_in_this_method": false}, "notes_on_the_results": {"notes": ["Every transition is moved up by 1.35 eV, which makes the least direct gap 3.25 eV, as in HSE06. The band gap in HSE06 is 3.21 eV, and without phonons nothing is absorbed between the two.", "The transition across r²SCAN+U's least direct gap, at the zone-boundary point k = (0, 0, 0.5), is forbidden or nearly so: its Kane energy 2|p|²/m is under 0.01 eV. No transition at that point up to 3.0 eV higher has a mean Kane energy of 1 eV.", "Direct absorption that is under 1 per μm, but can still matter in a thick piece, begins at the least direct gap of 3.25 eV.", "Some polarisation reaches 1 per μm at 3.56 eV, and at 4.10 eV all of them do, a spread of 0.54 eV. The first polarisation lies along b and the last along c, 90° apart. In between, the strongest absorption falls back to 0.03 per μm, at 3.70 eV.", "Up to 10 eV, the mean ε₂, smoothed by 0.1 eV, has peaks of 0.99 at 4.2 eV, 2.1 at 5.9 eV, 2.4 at 6.4 eV and 3.6 at 7.4 eV.", "The remaining notes are on the crystal's structure and ground state.", "The magnetic order is undecided, since the lowest states are too close to rank with confidence.", "The gap depends on the order: in r²SCAN+U and on the same k-points, another state, with a net moment of 2.0 μB per formula unit, has a gap that is 0.14 eV narrower."]}, "run_times": {"this_property": ["HSE06 single point with band energies (14 atoms, 15 k-points, bands at 5 k-points, spin-polarised): 23 min on 16 vCPUs (AMD EPYC).", "HSE06 single point with band energies (14 atoms, 15 k-points, bands at 7 k-points, spin-polarised): 25 min on 32 vCPUs (Intel Xeon).", "PBEsol+U single point, 2 runs (14 atoms, 9 k-points, spin-polarised): 18 s to 3.0 min each on 4 vCPUs (Intel Xeon).", "PBEsol+U search for the lowest filling of the orbitals (14 atoms, 9 k-points, spin-polarised, light settings): 3.5 min on 4 vCPUs (Intel Xeon).", "r²SCAN+U single point with independent-particle optics, 2 runs (14 atoms, 75 k-points, spin-polarised): 2.9 min (1 k-point for the optics, 55 empty bands) and 19 min (118 empty bands, k·p interpolation between the k-points) on 16 vCPUs (Intel Xeon).", "Together these used 26 vCPU-hours."]}}